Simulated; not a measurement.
{"formula": "SbAs2", "space_group": "C2/m", "property": "orbital make-up of the electronic states", "method": {"name": "r²SCAN+rVV10, with Löwdin's projections of the states", "program": "our DFT code", "known_error": "In our tests on 61 crystals, our DFT code and VASP agreed within 0.05 eV on a centre and 1 point on a share nine times in ten, but another choice of orbitals often changes a share by 10 to 60% of itself, and typically moves a centre by 0.1 eV, or by 0.3 for an early metal's d and 0.7 for a metal's p."}, "notes": ["Our DFT code projects the states on free atoms' orbitals, made orthogonal by Löwdin's method, and our own script averages over energy, so counts and shares are approximate.", "A shell's centre is the mean energy of the middle 80% of its filled states, over all its element's atoms, and its marks are the means around their 10% and 90% points. Its count includes its share of the bonds, so a formally empty shell has one too.", "Energies are from the Fermi level, and states are counted down to −17 eV. A shell may have gaps between its marks, so its centre is a mean and needn't be a level. Weight in a distant band can pull a mark far out, and the centre too.", "Densities of states are of both spins, and are converged to about 5%, except beside narrow peaks and in dips. Those at the Fermi level are averaged over about 0.1 eV, so beside a steep edge they take in its tail.", "The rest of the states lies in shells that aren't named, such as most elements' outer s, or in no orbital, as between the atoms.", "These states are calculated without spin–orbit coupling, which would split Sb 5p."], "values": {"filled_shells": {"Sb 5s": {"electrons_per_atom": 1.8, "centre_eV": -9.47, "lower_mark_eV": -12.4, "upper_mark_eV": -3.8}, "Sb 5p": {"electrons_per_atom": 3.1, "centre_eV": -3.7, "lower_mark_eV": -9.2, "upper_mark_eV": -1.4}, "As 4s": {"electrons_per_atom": 1.8, "centre_eV": -11.2, "lower_mark_eV": -14.2, "upper_mark_eV": -4.8}, "As 4p": {"electrons_per_atom": 3.2, "centre_eV": -4.04, "lower_mark_eV": -9.3, "upper_mark_eV": -1.5}}, "states_at_the_fermi_level_per_eV_per_atom": 0.068, "mean_states_per_eV_per_atom_in_ranges_from_the_fermi_level": {"−1.5 to 0 eV": 0.25, "−0.3 to 0 eV": 0.081, "0 to 0.3 eV": 0.11, "0 to 1.5 eV": 0.48}, "shares_at_the_fermi_level_percent": {"As 4p": 52, "Sb 5p": 25, "As 4s": 13, "Sb 5s": 6, "the rest": 4}, "states_at_the_fermi_level_per_eV_per_atom_of_its_element": {"Sb 5s": 0.012, "Sb 5p": 0.052, "As 4s": 0.013, "As 4p": 0.053}}, "structure": {"cell": {"a": 13.32, "b": 3.976, "c": 5.908, "beta": 107.08}, "sites": [["Sb", "4i", 0.1703, 0, 0.4551], ["As", "4i", 0.1515, 0, 0.9024], ["As", "4i", 0.4757, 0, 0.1866]], "relaxed_in": "r²SCAN+rVV10", "starting_structure": "a calculated one from the Alexandria database"}, "ground_state": {"method": "r²SCAN+rVV10", "program": "our DFT code", "energy_above_hull_meV_per_atom": 43, "magnetic_order": "none"}, "notes_on_the_results": {"notes": ["Within 1.5 eV of the Fermi level the density of states, per eV and atom and averaged over about 0.1 eV, is highest (0.71) at +1.20 eV. Within 1.5 eV of the Fermi level it is lowest (0.044) at −0.05 eV."]}, "run_times": {"this_property": ["Our DFT code, r²SCAN+rVV10 single point with density of states (6 atoms, 567 k-points, 3,468-point k-mesh for the density of states): 39 s on 16 vCPUs (AMD EPYC)."]}}